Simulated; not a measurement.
{"formula": "ZrSeS", "space_group": "P6_3mc", "property": "band gap under pressure", "method": {"name": "r²SCAN+rVV10, from cells of slightly less and more volume with the shape and atoms relaxed, at 0 K", "program": "dft", "known_error": "In our tests of r²SCAN on nine mostly stiff crystals without moments, the gap's dE/d ln V was on average 1.0 eV from the measured one and its dE/dP 7 meV per GPa, though a soft crystal's error per GPa can be many times that."}, "notes": ["Its molecules, chains or layers are only weakly bound to one another, so the modulus, and any slope per GPa, is rough."], "caution": "Some of these results are doubtful; see the notes after them.", "structure": {"cell": {"a": 3.732, "c": 12.207}, "sites": [["Zr", "2b", "1/3", "2/3", 0], ["Se", "2a", 0, 0, 0.1327], ["S", "2b", "1/3", "2/3", 0.3865]], "relaxed_in": "r²SCAN+rVV10", "starting_structure": "a calculated one from the Open Quantum Materials Database"}, "values": {"gap_slope_with_pressure_meV_per_GPa": -41.9, "gap_slope_with_log_volume_eV": 1.18, "least_direct_gap_slope_with_log_volume_eV": null, "hydrostatic_bulk_modulus_GPa": 28.1}, "ground_state": {"method": "r²SCAN+rVV10", "program": "dft", "energy_above_hull_meV_per_atom": 5, "band_gap_eV": 0.99, "magnetic_order": "none"}, "notes_on_the_results": {"notes": ["With 2% less and more volume (steps of 0.02 in ln V), and the shape and atoms relaxed, the pressure changes by +0.63 and −0.50 GPa, which is a bulk modulus of 28.1 GPa. Each 1% of volume changes a by 0.13% and c by 0.73%.", "The r²SCAN+rVV10 gap changes by −27 meV when squeezed and by +21 meV when stretched, so dE/d ln V is 1.18 eV and dE/dP is −41.9 meV per GPa.", "The least direct gap changes by −14 meV when squeezed and by +3 meV when stretched. Those make no single slope. The squeezed side alone gives a dE/d ln V of 0.68 eV and the stretched side 0.16, and neither counts as a result.", "The remaining notes are on the crystal's structure and ground state.", "The crystal's relaxation began in space group Cmc2_1 with 6 atoms in the primitive cell, and ended within 0.03 Å of the higher symmetry of space group P6_3mc.", "At its size, the gap in r²SCAN+rVV10 is typically 20 to 40% too narrow, by our tests, and can be under half the real one."]}, "run_times": {"this_property": ["r²SCAN+rVV10 relaxation in a fixed cell, 6 runs (6 atoms, 300 k-points): from 9 s (2 steps) to 30 s (5 steps) on 16 vCPUs (Intel Xeon), summing to 1.7 min.", "r²SCAN+rVV10 single point with band energies, 3 runs (6 atoms, bands at 34 k-points): from 7 s (160 k-points) to 19 s (72 k-points) on 4 vCPUs, summing to 34 s.", "Together these used 29 vCPU-minutes."]}}